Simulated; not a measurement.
{"formula": "K4Au3I", "space_group": "R-3m", "property": "orbital make-up of the electronic states", "method": {"name": "r²SCAN, with Löwdin's projections of the states", "program": "our DFT code", "known_error": "In our tests on 61 crystals, our DFT code and VASP agreed within 0.05 eV on a centre and 1 point on a share nine times in ten, but another choice of orbitals often changes a share by 10 to 60% of itself, and typically moves a centre by 0.1 eV, or by 0.3 for an early metal's d and 0.7 for a metal's p."}, "notes": ["Our DFT code projects the states on free atoms' orbitals, made orthogonal by Löwdin's method, and our own script averages over energy, so counts and shares are approximate.", "A shell's centre is the mean energy of the middle 80% of its filled states, over all its element's atoms, and its marks are the means around their 10% and 90% points. Its count includes its share of the bonds, so a formally empty shell has one too.", "Energies are from the valence-band top, and states are counted down to −12 eV, or −17 for K 3p and I 5p. A shell may have gaps between its marks, so its centre is a mean and needn't be a level. Weight in a distant band can pull a mark far out, and the centre too.", "The shares of the highest filled and the lowest empty state are means over any states that are degenerate with them. Those within 0.3 eV can differ, since a flatter band nearby can outweigh that state.", "These states are calculated without spin–orbit coupling, which would split Au 5d and I 5p.", "The remaining notes are on the crystal's structure and ground state.", "In an intermetallic compound, boride, carbide or silicide of a transition metal, the gap in r²SCAN can be too wide as well as too narrow."], "caution": "Some of these results are doubtful; see the notes after them.", "structure": {"cell": {"a": 5.634, "c": 28.769}, "sites": [["K", "6c", 0, 0, 0.1188], ["K", "6c", 0, 0, 0.3729], ["Au", "3a", 0, 0, 0], ["Au", "6c", 0, 0, 0.2577], ["I", "3b", 0, 0, 0.5]], "relaxed_in": "r²SCAN", "starting_structure": "a calculated one from the Alexandria database"}, "values": {"filled_shells": {"K 3p": {"electrons_per_atom": 6.0, "centre_eV": -14.32, "lower_mark_eV": -14.5, "upper_mark_eV": -14.1}, "Au 5d": {"electrons_per_atom": 9.9, "centre_eV": -2.61, "lower_mark_eV": -2.9, "upper_mark_eV": -2.3}, "I 5p": {"electrons_per_atom": 5.7, "centre_eV": -3.04, "lower_mark_eV": -3.5, "upper_mark_eV": -2.0}}, "shares_within_0.3_eV_of_the_valence_band_top_percent": {"I 5p": 8, "the rest": 92}, "shares_within_0.3_eV_of_the_conduction_band_bottom_percent": {"I 5p": 2, "Au 5d": 1, "the rest": 97}, "shares_of_the_highest_filled_state_percent": {"I 5p": 10, "the rest": 90}, "shares_of_the_lowest_empty_state_percent": {"the rest": 100}}, "ground_state": {"method": "r²SCAN", "program": "our DFT code", "energy_above_hull_meV_per_atom": 52, "magnetic_order": "none"}, "notes_on_the_results": {"notes": ["The highest energy at which K 3p holds most of the states is −14.08 eV, and the next band begins 1.05 eV above that.", "The rest of the states lies in shells that aren't named, such as most elements' outer s, or in no orbital, as between the atoms. At the valence-band top and conduction-band bottom it is so large that the named shells are a poor description. Most metals' empty p shells aren't projected on, so their neighbours' counts and shares take in part of that weight."]}, "run_times": {"this_property": ["Our DFT code, r²SCAN single point with density of states (8 atoms, 5×5×5 k-mesh, 12×12×12 k-mesh for the density of states): 28 s on 16 vCPUs (Intel Xeon)."]}}